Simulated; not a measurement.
{"formula": "BaIn2Se4", "space_group": "Fddd", "property": "surface energy and band edges", "of": {"face": "(0 0 1)", "terminations": ["half a plane of Ba, with Se at 0.87 Å beneath it as cut", "half a plane of Ba, with Se at 0.87 Å beneath it as cut"]}, "method": {"name": "r²SCAN+rVV10 on a slab, with HSE06 for the band edges that are marked so", "program": "dft", "known_error": "In our tests on ten faces, ionisation energies were on average 0.4 eV off in HSE06 and 0.8 in r²SCAN, and up to 1.1 and 1.7 too low (MgO), and seven faces' affinities 0.3 and 0.4 eV off on average, and up to 0.9 and 1.2; the surface energy is untested."}, "notes": ["The cut leaves half of one plane on each side, and a face that ends in a whole plane can have very different values.", "The cut breaks 10.4 Ba–Se (3.34 to 3.42 Å) bonds per nm², for the two new faces together.", "The slab's two sides end in the same planes, but their atoms may lie differently, so its energy and stress are their means, and any pair of numbers has one for each.", "The slab is bare and stoichiometric. A learned potential (PET-OMat) chose its cut and starting positions, from which r²SCAN+rVV10 relaxed it, with its middle held. A reconstruction may have been missed.", "The remaining notes are on the crystal's structure and ground state.", "The gap in r²SCAN+rVV10 is typically 20 to 30% too narrow, by our tests."], "values": {"mean_surface_energy_J_per_m2": 0.52, "ionisation_energy_eV": [4.48, 4.48], "electron_affinity_eV": [2.26, 2.26], "ionisation_energy_hse06_eV": [4.74, 4.74], "electron_affinity_hse06_eV": [2.07, 2.07], "mean_tensile_surface_stress_averaged_over_directions_N_per_m": -0.1, "outer_atoms_move_out_from_slab_middle_A": [{"Ba": -0.49}, {"Ba": -0.49}]}, "structure": {"origin_choice": 2, "cell": {"a": 13.639, "b": 22.529, "c": 22.768}, "sites": [["Ba", "8a", 0.125, 0.125, 0.125], ["Ba", "8b", 0.125, 0.125, 0.625], ["Ba", "16g", 0.125, 0.125, 0.3726], ["In", "32h", 0.0868, 0.3043, 0.2498], ["In", "32h", 0.1245, 0.2613, 0.7507], ["Se", "32h", 0.001, 0.25, 0.3372], ["Se", "32h", 0.0014, 0.2504, 0.6633], ["Se", "32h", 0.0043, 0.0927, 0.2488], ["Se", "32h", 0.0166, 0.0853, 0.7512]], "relaxed_in": "r²SCAN+rVV10", "starting_structure": "a calculated one from the Materials Project", "slab": {"atoms": 112, "thickness_A": 22.8, "surface_cell": {"a": 13.17, "b": 13.17, "gamma": 117.6}}}, "ground_state": {"method": "r²SCAN+rVV10", "program": "dft", "energy_above_hull_meV_per_atom": 0, "magnetic_order": "none"}, "notes_on_the_results": {"notes": ["Another cut of this face gives 0.53 J/m², as the mean of its two sides."]}, "run_times": {"this_property": ["The learned potential PET-OMat, first guess at the structure, which DFT may not use (56 atoms): 7 s on 4 vCPUs (AMD EPYC).", "The learned potential PET-OMat, screening and relaxations of candidate slabs, 4 runs: from 96 s (at most 128 atoms, 1 face) to 7.9 min (at most 128 atoms, 9 faces) on 16 vCPUs, summing to 19 min.", "r²SCAN+rVV10 single point, 22 runs: from 8 s (56 atoms, 1 k-point, cell with vacuum) to 21 min (112 atoms, 25 k-points, cell with vacuum) on 16 vCPUs, summing to 77 min.", "r²SCAN+rVV10 single point (168 atoms, 16 k-points, cell with vacuum): 18 min on 32 vCPUs (Intel Xeon).", "r²SCAN+rVV10 single point (56 atoms, 12 k-points): 76 s on 4 vCPUs (Intel Xeon 6975P-C).", "r²SCAN+rVV10 single point (56 atoms, 4 k-points, cell with vacuum): 4 s on one H100 GPU.", "r²SCAN+rVV10 relaxation in a fixed cell, 7 runs (cell with vacuum): from 60 s (112 atoms, 4 k-points, 2 steps) to 10 min (112 atoms, 4 k-points, 7 steps) on 16 vCPUs, summing to 22 min.", "r²SCAN+rVV10 relaxation in a fixed cell (56 atoms, 4 k-points, cell with vacuum, 5 steps): 5 s on one H100 GPU.", "r²SCAN+rVV10 single point with band energies, 6 runs: from 14 s (56 atoms, 4 k-points, bands at 1 k-point) to 21 min (168 atoms, 4 k-points, bands at 12 k-points, cell with vacuum) on 16 vCPUs, summing to 63 min.", "HSE06 single point (56 atoms, 3 k-points): 23 s on 32 vCPUs (AMD EPYC).", "HSE06 single point, 4 runs (1 k-point, cell with vacuum): from 35 s (56 atoms) to 2.1 min (112 atoms) on 16 vCPUs (AMD EPYC), summing to 3.9 min.", "Together these used 59 vCPU-hours and 9 s of an H100.", "These runs were for 6 cuts of its faces together."]}}